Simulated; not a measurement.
{"formula": "Mg2ZrZn9", "space_group": "R-3m", "property": "plasma frequency and Fermi velocity", "method": {"name": "r²SCAN", "program": "Our DFT code and BoltzTraP2 26.3.1", "known_error": "In our tests on 28 metals, its plasma frequencies missed the measured ones by 13% in the median and were mostly too high, most of all in the magnets Fe and FeSn, at 1.7 and 2.6 times the measured."}, "notes": ["BoltzTraP2 interpolated the bands from 826 irreducible k-points. The sums over the Fermi surface are at 300 K, without spin–orbit coupling. The plasma frequency is Drude's, unscreened. All electrons are taken to have one mean free path λ, which isn't calculated. Correlations that make electrons heavier are left out."], "structure": {"cell": {"a": 5.143, "c": 24.642}, "sites": [["Mg", "6c", 0, 0, 0.1401], ["Zr", "3a", 0, 0, 0], ["Zn", "3b", 0, 0, 0.5], ["Zn", "6c", 0, 0, 0.3332], ["Zn", "18h", 0.1648, 0.8352, 0.2497]], "relaxed_in": "r²SCAN", "starting_structure": "a calculated one from the Alexandria database"}, "values": {"plasma_frequency_eV": 3.42, "rms_fermi_velocity_1e5_m_per_s": 4.18, "resistivity_times_mean_free_path_1e-16_ohm_m2": 19.6, "lowest_plasma_frequency_eV": 2.93, "highest_plasma_frequency_eV": 3.64, "resistivity_times_mean_free_path_along_best_axis_1e-16_ohm_m2": 17.0, "resistivity_times_mean_free_path_along_worst_axis_1e-16_ohm_m2": 28.0}, "ground_state": {"method": "r²SCAN", "program": "our DFT code", "energy_above_hull_meV_per_atom": 47, "magnetic_order": "none"}, "repeats": [{"of": "a sum over the Fermi surface", "report": ["Fermi surface at 300 K, on the structure that our DFT code relaxed, by BoltzTraP2 on VASP's bands in r²SCAN without spin–orbit coupling.", "The plasma frequency is 3.64 eV in the ab plane and 2.92 along c, with a root mean square of 3.42. The root-mean-square velocity is 4.18 × 10⁵ m/s. On its own k-mesh and at 300 K, this sum has 0.40 states per eV and atom at the Fermi level.", "With one mean free path for all electrons, the resistivity times that path is 17.0 × 10⁻¹⁶ Ω m² in the ab plane and 28.0 along c, with a harmonic mean of 19.5.", "Each run chooses its own uniform k-mesh, which here has 8,788 points, so part of any difference from another run may be the mesh's."], "run_times": {"this_calculation": ["BoltzTraP2, band interpolation and Boltzmann transport, 4 runs (12 atoms, 4 bands): from 3 s (58 irreducible k-points) to 8 s (826 irreducible k-points) on 4 vCPUs (AMD EPYC), summing to 21 s."]}}], "notes_on_the_results": {"notes": ["The plasma frequency is 3.64 eV in the ab plane and 2.93 along c, with a root mean square of 3.42. On their own k-mesh, these sums have 0.40 states per eV and atom at the Fermi level.", "The resistivity times λ is 17.0 × 10⁻¹⁶ Ω m² in the ab plane and 28.0 along c, with a harmonic mean of 19.6."]}, "run_times": {"this_property": ["Our DFT code, r²SCAN single point with band energies (12 atoms, 256 k-points, bands at 58 k-points): 21 s on 4 vCPUs (AMD EPYC).", "Our DFT code, r²SCAN single point with band energies, 6 runs (12 atoms, 256 k-points): from 11 s (bands at 132 k-points) to 23 s (bands at 826 k-points) on 16 vCPUs (AMD EPYC), summing to 1.8 min.", "BoltzTraP2, band interpolation and Boltzmann transport, 4 runs (12 atoms, 4 bands): from 4 s (58 irreducible k-points) to 6 s (826 irreducible k-points) on 4 vCPUs (AMD EPYC), summing to 18 s.", "Together these used 32 vCPU-minutes."]}}